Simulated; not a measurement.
{"formula": "RbCo2RhCl8", "space_group": "R-3", "property": "orbital make-up of the electronic states", "method": {"name": "r²SCAN+U+rVV10 (U = 2.3 eV on Co), with Löwdin's projections of the states", "program": "our DFT code", "known_error": "In our tests on eleven compounds of Cr to Ni, VASP's U, which acts on other orbitals than our DFT code's, gave the d states 1 to 9 points more of the valence edge, in one made the lowest empty state another band's, and moved the d states' centre up by up to 0.4 eV and the anion's p down by up to 0.6 in the five where those were compared, while another choice of orbitals often changes a share by 10 to 60% of itself."}, "notes": ["Our DFT code projects the states on free atoms' orbitals, made orthogonal by Löwdin's method, and our own script averages over energy, so counts and shares are approximate.", "A shell's centre is the mean energy of the middle 80% of its filled states, over all its element's atoms, and its marks are the means around their 10% and 90% points. Its count includes its share of the bonds, so a formally empty shell has one too.", "Energies are from the valence-band top, and states are counted down to −12 eV, or −17 for Rb 4p and Cl 3p. A shell may have gaps between its marks, so its centre is a mean and needn't be a level. Weight in a distant band can pull a mark far out, and the centre too.", "The U lowers the filled states of the shell that it acts on and raises the empty ones, so these figures depend on its size.", "The shares of the highest filled and the lowest empty state are means over any states that are degenerate with them. Those within 0.3 eV can differ, since a flatter band nearby can outweigh that state.", "The rest of the states lies in shells that aren't named, such as most elements' outer s, or in no orbital, as between the atoms. Most metals' empty p shells aren't projected on, so their neighbours' counts and shares take in part of that weight.", "These states are calculated without spin–orbit coupling, which would split Rb 4p.", "The remaining notes are on the crystal's structure and ground state.", "In our tests on five chlorides and bromides, the gap in r²SCAN with a U was up to 1.5 eV too narrow.", "r²SCAN+U+rVV10 can choose the wrong magnetic order, or give one to a crystal that really has none."], "caution": "The crystal's structure or ground state is in some doubt; see the notes after the results.", "structure": {"cell": {"a": 6.092, "c": 26.595}, "sites": [["Rb", "3a", 0, 0, 0], ["Co", "6c", 0, 0, 0.2403], ["Rh", "3b", 0, 0, 0.5], ["Cl", "6c", 0, 0, 0.3233], ["Cl", "18f", 0.0279, 0.3264, 0.5513]], "relaxed_in": "r²SCAN+U+rVV10 (U = 2.3 eV on Co)", "starting_structure": "a calculated one from the Alexandria database"}, "values": {"filled_shells": {"Rb 4p": {"electrons_per_atom": 6.0, "centre_eV": -9.13, "lower_mark_eV": -9.2, "upper_mark_eV": -9.1}, "Co 3d": {"electrons_per_atom": 7.2, "centre_eV": -3.25, "lower_mark_eV": -5.3, "upper_mark_eV": -0.8}, "Rh 4d": {"electrons_per_atom": 7.6, "centre_eV": -2.16, "lower_mark_eV": -4.9, "upper_mark_eV": -0.2}, "Cl 3p": {"electrons_per_atom": 5.5, "centre_eV": -2.45, "lower_mark_eV": -4.8, "upper_mark_eV": -0.5}}, "shares_within_0.3_eV_of_the_valence_band_top_percent": {"Cl 3p": 58, "Rh 4d": 31, "Co 3d": 10, "the rest": 1}, "shares_within_0.3_eV_of_the_conduction_band_bottom_percent": {"Rh 4d": 47, "Cl 3p": 38, "Co 3d": 8, "the rest": 7}, "shares_of_the_highest_filled_state_percent": {"Cl 3p": 53, "Rh 4d": 41, "Co 3d": 4, "the rest": 1}, "shares_of_the_lowest_empty_state_percent": {"Rh 4d": 46, "Cl 3p": 32, "Co 3d": 14, "the rest": 8}, "other_spins_edge_below_the_valence_band_top_eV": 0.0, "other_spins_edge_above_the_conduction_band_bottom_eV": 0.12, "top_and_bottom_have_opposite_spins": true}, "ground_state": {"method": "r²SCAN+U+rVV10", "program": "our DFT code", "energy_above_hull_meV_per_atom": 71, "magnetic_order": "ferromagnetic", "kind_of_order_is_decided_in_this_method": false}, "notes_on_the_results": {"notes": ["The highest energy at which Rb 4p holds most of the states is −9.03 eV, and the next band begins 3.35 eV above that.", "The remaining notes are on the crystal's structure and ground state.", "The magnetic order is undecided, since the lowest states are too close to rank with confidence.", "The electrons with a U may settle in several states, and this is the lowest that a search found in this cell."]}, "run_times": {"this_property": ["Our DFT code, r²SCAN+U+rVV10 single point with density of states (12 atoms, 5×5×5 k-mesh, 11×11×11 k-mesh for the density of states, spin-polarised): 84 s on 16 vCPUs (Intel Xeon)."]}}